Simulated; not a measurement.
{"formula": "NbW", "space_group": "Cmmm", "property": "Bader charges", "method": {"name": "r²SCAN, with Bader's analysis of the density", "program": "our DFT code", "known_error": "In our tests on over 100 crystals, our DFT code's and VASP's mean charges of an element differed by 0.01 e in the median, and by about 0.3 e at most, in perchlorates, where our DFT code's match a calculation with all the electrons."}, "notes": ["A Bader charge is not an oxidation state: in a salt it's usually smaller, and in an alloy it also counts how the atoms share the space.", "Our own script averages the atoms' charges, and gives any maximum of the density on a bond between two like atoms of a non-metal or metalloid to those atoms.", "Electrons between the atoms, as in an electride, count as an atom's unless the density has a maximum there.", "The values leave out spin–orbit coupling."], "structure": {"cell": {"a": 3.218, "b": 4.546, "c": 4.579}, "sites": [["Nb", "2a", 0, 0, 0], ["W", "2c", 0.5, 0, 0.5]], "relaxed_in": "r²SCAN", "starting_structure": "a calculated one from the Materials Project"}, "values": {"mean_charges_e": {"Nb": 0.5, "W": -0.5}, "mean_basin_volumes_Å3": {"Nb": 14.9, "W": 18.6}}, "ground_state": {"method": "r²SCAN", "program": "our DFT code", "energy_above_hull_meV_per_atom": 18, "magnetic_order": "none"}, "notes_on_the_results": {"notes": ["The remaining notes are on the crystal's structure and ground state.", "The crystal lies 18 meV per atom above another structure of this formula, one from OQMD in space group Fd-3m."]}, "run_times": {"this_property": ["Our DFT code, r²SCAN single point with Bader charges (2 atoms, 6,912 k-points): 17 s on 4 vCPUs (AMD EPYC)."]}}